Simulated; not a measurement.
{"formula": "Hf3PdSb7", "space_group": "Pnma", "property": "Mössbauer parameters", "of": {"nucleus": "121Sb"}, "method": {"name": "r²SCAN", "program": "dft", "known_error": "In our tests its isomer shifts missed 16 measured ones by 0.5 mm/s on average, and its quadrupole couplings missed 83 measured ones of various elements, three of them Sb's, by 10% in the median."}, "notes": ["The parameters are for atoms at rest. Velocities are for the γ ray of 37.13 keV. The coupling is eQVzz, for the ground level's tabulated quadrupole moment Q of −543 mb (Stone, IAEA, INDC(NDS)-0833, 2021). A site's number counts its element's sites in the structure's order.", "The isomer shift is against InSb, from the density at the nucleus by a straight line that is fitted to the measured shifts of 16 sites. In our tests that line put InSb itself at +0.47 mm/s, and not at zero. How well it ranks similar crystals hasn't been tested.", "Spin–orbit coupling is left out, which can move the gradients at and beside Hf and Sb. In our tests it moved some heavy elements' by next to nothing, and Bi's in Bi₂Se₃ by over half.", "Where the asymmetry is near 1, the signs and Vzz's axis say little."], "caution": "Some of these results are doubtful; see the notes after them.", "values": {"sites": {"Sb1": {"isomer_shift_mm_per_s": -1.46, "quadrupole_coupling_mm_per_s": -13.31, "Vzz_1e21_V_per_m2": 30.4, "asymmetry": 0.96, "Vzz_axis": "at 82° to its shortest bond (to Pd)"}, "Sb2": {"isomer_shift_mm_per_s": -0.25, "quadrupole_coupling_mm_per_s": 11.73, "Vzz_1e21_V_per_m2": -26.8, "asymmetry": 0.38, "Vzz_axis": "at 43° to its shortest bond (to Hf)"}, "Sb3": {"isomer_shift_mm_per_s": -0.53, "quadrupole_coupling_mm_per_s": 9.48, "Vzz_1e21_V_per_m2": 21.6, "asymmetry": 0.98}, "Sb4": {"isomer_shift_mm_per_s": 0.33, "quadrupole_coupling_mm_per_s": -14.42, "Vzz_1e21_V_per_m2": 32.9, "asymmetry": 0.11, "Vzz_axis": "towards a neighbouring Pd"}, "Sb5": {"isomer_shift_mm_per_s": 0.46, "quadrupole_coupling_mm_per_s": -3.29, "Vzz_1e21_V_per_m2": 7.5, "asymmetry": 0.45, "Vzz_axis": "at 63° to its shortest bond (to Hf)"}, "Sb6": {"isomer_shift_mm_per_s": 0.21, "quadrupole_coupling_mm_per_s": 7.53, "Vzz_1e21_V_per_m2": -17.2, "asymmetry": 0.52, "Vzz_axis": "at 89° to its shortest bond (to Pd)"}, "Sb7": {"isomer_shift_mm_per_s": -0.02, "quadrupole_coupling_mm_per_s": 8.73, "Vzz_1e21_V_per_m2": -19.9, "asymmetry": 0.83, "Vzz_axis": "at 90° to its shortest bond (to Pd)"}}, "mean_isomer_shift_mm_per_s": -0.18}, "structure": {"cell": {"a": 17.554, "b": 3.966, "c": 14.652}, "sites": [["Hf", "4c", 0.1073, 0.25, 0.0868], ["Hf", "4c", 0.1303, 0.25, 0.5324], ["Hf", "4c", 0.1516, 0.25, 0.8113], ["Pd", "4c", 0.0645, 0.25, 0.3101], ["Sb", "4c", 0.2172, 0.25, 0.3202], ["Sb", "4c", 0.252, 0.25, 0.9801], ["Sb", "4c", 0.2725, 0.25, 0.6479], ["Sb", "4c", 0.4059, 0.25, 0.1765], ["Sb", "4c", 0.4283, 0.25, 0.4401], ["Sb", "4c", 0.4634, 0.25, 0.929], ["Sb", "4c", 0.4795, 0.25, 0.6951]], "relaxed_in": "r²SCAN", "starting_structure": "a calculated one from the Materials Project"}, "ground_state": {"method": "r²SCAN", "program": "dft", "energy_above_hull_meV_per_atom": 5, "magnetic_order": "none"}, "notes_on_the_results": {"notes": ["At Sb3 the asymmetry is so near 1 that the quadrupole coupling and Vzz have no sign.", "By Löwdin's projections, Sb1's valence shell holds 1.70 s and 3.32 p electrons, of which the p orbital along the axis of Vzz holds 0.93 electrons, and the two across it 1.19 each on average; Sb2's valence shell holds 1.61 s and 3.41 p electrons, of which the p orbital along the axis of Vzz holds 1.31 electrons, and the two across it 1.05 each on average; Sb4's valence shell holds 1.59 s and 3.45 p electrons, of which the p orbital along the axis of Vzz holds 0.99 electrons, and the two across it 1.23 each on average. These counts move charge from anions to cations, so they compare only between sites with like neighbours, and to about 0.03 electron. In our tests such counts followed large changes of a gradient, but not always those of about 10%. In a few test crystals an s electron was worth about −19 mm/s of shift, and a p electron +1."]}, "run_times": {"this_property": ["r²SCAN single point with electric field gradients, 2 runs (44 atoms): 58 s (56 k-points) and 2.3 min (108 k-points) on 16 vCPUs.", "r²SCAN single point (44 atoms, 108 k-points): 2.5 min on 16 vCPUs (AMD EPYC).", "Together these used 91 vCPU-minutes."]}}